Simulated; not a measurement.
{"formula": "CrSbO4", "space_group": "Cmmm", "property": "lattice thermal conductivity", "of": {"temperature_K": 600}, "method": {"name": "the phonons' Boltzmann equation with three-phonon, four-phonon and isotope scattering but none by spins, and wave-like tunnelling between branches, on forces from r²SCAN+U", "program": "The DFT code, phono3py 4.13 and FourPhonon 1.3, with our own scripts for the force constants", "known_error": "In our test of r²SCAN near 300 K on 44 crystals that are bonded in three dimensions, it lay typically 13% above single crystals' measured values and 50% above polycrystals', and one in ten was off by a factor of 2. None of those was a metal or a magnet, or held hydrogen."}, "notes": ["The conductivity is a mean over directions, for the perfect lattice as it is at 0 K, whether or not that survives to this temperature.", "The force constants were fitted to the forces in 76 randomly displaced supercells, with Born charges found by perturbation theory with PBEsol+U, on the crystal as relaxed in that, with a U of 2.8 eV on Cr.", "The strongest bonds set the cubic forces' share, which says little of a loosely held atom.", "The carriers' medians are weighted by the heat that each mode carries, and that of the free path needn't be the product of the other two. These medians follow whichever modes still carry the heat, so more scattering can raise them.", "The carriers' speed along a direction is only its part that way, and the figures that name no direction are of the mean.", "Branches are counted from the lowest at each wavevector.", "The phonons' mesh has 2,142 wavevectors, and a listed mode's share of the heat is that of all its equivalent wavevectors together. The modes nearest Γ also stand for the longer waves that the mesh misses, so their shares, and those of the lowest frequencies, depend on the mesh.", "Tunnelling between branches is in the conductivity, and is left out of the shares of the heat and of the medians.", "The grains' walls are taken to scatter every phonon. The values by axis within one grain include tunnelling.", "The crystal is taken as perfectly ordered, and any mixing of its elements on one kind of site, as in a solid solution, would usually lower the conductivity, and greatly if their masses differ widely.", "An element's sites are numbered in the order in which the structure lists them.", "The heat capacity and the diffusivity too are the vibrations' alone.", "Wavevectors q are in the reciprocal axes of the conventional cell.", "The values leave out spin–orbit coupling.", "The remaining notes are on the crystal's structure and ground state.", "In our tests on oxides, the gap in r²SCAN with a U missed measured ones by 0.5 eV on average, and was about as often too wide as too narrow.", "r²SCAN+U can choose the wrong magnetic order, or give one to a crystal that really has none."], "structure": {"cell": {"a": 6.391, "b": 6.563, "c": 3.09}, "sites": [["Cr", "2a", 0, 0, 0], ["Sb", "2c", 0.5, 0, 0.5], ["O", "4h", 0.1948, 0, 0.5], ["O", "4i", 0, 0.3049, 0]], "relaxed_in": "r²SCAN+U (U = 1 eV on Cr)", "starting_structure": "a calculated one from the Materials Project"}, "values": {"conductivity_W_per_m_K": 22, "conductivity_by_axis_W_per_m_K": {"a": 19, "b": 15, "c": 32}, "isotopically_pure_conductivity_W_per_m_K": 22, "conductivity_in_100_nm_grains_W_per_m_K": 14, "conductivity_by_axis_within_one_100_nm_grain_W_per_m_K": {"a": 12, "b": 9.8, "c": 21}, "frequency_below_which_heat_is_carried_in_100_nm_grains_cm-1": {"50%": 150, "90%": 335}, "percent_of_heat_by_the_lowest_three_branches_in_100_nm_grains": 66, "lattice_thermal_diffusivity_mm2_per_s": 6.3, "isochoric_heat_capacity_MJ_per_m3_K": 3.47, "heat_carriers": {"median_free_path_nm": 36, "median_speed_km_per_s": 4.2, "median_lifetime_ps": 8.0, "percent_of_heat_capacity_that_carries_half_the_heat": 1.8}, "heat_carriers_along_the_best_direction": {"median_speed_km_per_s": 3.7, "median_lifetime_ps": 5.8, "percent_of_heat_capacity_that_carries_half_the_heat": 1.6}, "heat_carriers_along_the_worst_direction": {"median_speed_km_per_s": 2.8, "median_lifetime_ps": 8.7, "percent_of_heat_capacity_that_carries_half_the_heat": 0.87}, "frequency_below_which_heat_is_carried_cm-1": {"50%": 117, "90%": 301}, "percent_of_heat_by_frequency_cm-1": {"0 to 50": 15, "50 to 100": 27, "100 to 150": 23, "150 to 200": 11, "200 to 250": 8, "250 to 300": 5, "300 to 350": 5, "350 to 400": 2, "over 400": 3}, "percent_of_heat_by_branch": {"1": 29, "2": 24, "3": 23, "4": 5, "5": 4, "6": 3, "7 to 18": 11}, "modes_that_carry_the_most_heat": [{"branch": 3, "at": "q = (0, 0, 1/17)", "equivalent_wavevectors": 2, "frequency_cm-1": 57, "speed_km_per_s": 8.9, "lifetime_ps": 72, "percent_of_heat": 2.8}, {"branch": 3, "at": "q = (1/9, 1/7, 1/17)", "equivalent_wavevectors": 8, "frequency_cm-1": 85, "speed_km_per_s": 7.7, "lifetime_ps": 18, "percent_of_heat": 1.7}, {"branch": 1, "at": "q = (1/9, 1/7, 1/17)", "equivalent_wavevectors": 8, "frequency_cm-1": 48, "speed_km_per_s": 4.2, "lifetime_ps": 58, "percent_of_heat": 1.6}, {"branch": 3, "at": "q = (1/9, 0, 1/17)", "equivalent_wavevectors": 4, "frequency_cm-1": 75, "speed_km_per_s": 8.5, "lifetime_ps": 26, "percent_of_heat": 1.5}, {"branch": 2, "at": "q = (1/9, 0, 0)", "equivalent_wavevectors": 2, "frequency_cm-1": 28, "speed_km_per_s": 4.7, "lifetime_ps": 160, "percent_of_heat": 1.5}, {"branch": 1, "at": "q = (0, 1/7, 1/17)", "equivalent_wavevectors": 4, "frequency_cm-1": 36, "speed_km_per_s": 4.4, "lifetime_ps": 80, "percent_of_heat": 1.4}, {"branch": 2, "at": "q = (0, 0, 1/17)", "equivalent_wavevectors": 2, "frequency_cm-1": 31, "speed_km_per_s": 4.9, "lifetime_ps": 120, "percent_of_heat": 1.4}, {"branch": 2, "at": "q = (1/9, 0, 1/17)", "equivalent_wavevectors": 4, "frequency_cm-1": 46, "speed_km_per_s": 5.3, "lifetime_ps": 53, "percent_of_heat": 1.2}], "heat_capacity_weighted_anharmonic_linewidth_percent_of_frequency": 1.4, "cubic_forces_at_classical_thermal_displacements_percent_of_harmonic": 18, "four_phonon_percent_of_heat_carrying_phonons_scattering": 7, "tunnelling_percent_of_conductivity": 1}, "ground_state": {"method": "r²SCAN+U", "program": "dft", "energy_above_hull_meV_per_atom": 10, "magnetic_order": "antiferromagnetic"}, "notes_on_the_results": {"notes": ["The forces are those of the antiferromagnetic state that was calculated, at 0 K. Its spins then have less symmetry than the crystal, so the fit averages the force constants over their domains, and misses the harmonic forces by 0.9%. Heat that the spins carry is left out, and so is their scattering of phonons. That scattering would lower the lattice's part, above all where the spins are disordered. In our test at 300 K, MnF₂, MnO and MnTe, and NiO and Fe₂O₃ with a U, came out at 0.7 to 1.4 times their measured conductivities, but Cr₂O₃ at 3.4 times.", "The conductivity would be 8% higher without four-phonon scattering, and unchanged in the relaxation-time approximation.", "Our own correction for the longest sound waves, which phono3py's mesh samples poorly, gives 9% of the conductivity.", "By the fitted force constants, the lowest optical mode at Γ is 129 cm⁻¹, with 100% of its kinetic energy on O (55% on O1 and 45% on O2); and the lowest mode of the waves that double the cell, at q = (1, 0, 1/2), is 97 cm⁻¹, moving the atoms mostly along b, with 74% of its kinetic energy on Sb and 26% on O (18% on O1). A mode can be low because its atoms are heavy, so these shares needn't show which atom is held most loosely.", "A separate calculation of its harmonic spectrum, by frozen waves, found no imaginary mode at its own wavevectors.", "The remaining notes are on the crystal's structure and ground state.", "The crystal lies 10 meV per atom above another structure of this formula, one built by analogy with a form of VSbO₄, in space group I4_1md."]}, "run_times": {"this_property": ["Drawing of randomly displaced supercells: 2 s on 4 vCPUs (AMD EPYC).", "r²SCAN+U single point, 59 runs (spin-polarised): from 12 s (36 atoms, 18 k-points) to 60 s (60 atoms, 3×3×3 k-mesh) on 16 vCPUs, summing to 24 min.", "r²SCAN+U single point, 20 runs (spin-polarised): from 37 s (36 atoms, 18 k-points) to 2.3 min (36 atoms, 24 k-points) on 4 vCPUs, summing to 24 min.", "r²SCAN+U single point (60 atoms, 12 k-points, spin-polarised): 3 s on one H100 GPU.", "PBEsol+U single point, 2 runs (12 atoms, spin-polarised): 10 s (72 k-points) and 22 s (280 k-points) on 4 vCPUs.", "PBEsol+U relaxation (12 atoms, 72 k-points, spin-polarised, 5 steps): 17 s on 4 vCPUs (Intel Xeon Platinum 8488C).", "PBEsol+U single point with band energies (12 atoms, 280 k-points, bands at 158 k-points, spin-polarised): 12 s on 16 vCPUs (AMD EPYC).", "PBEsol+U single point with band energies, 2 runs (12 atoms, 280 k-points, spin-polarised): 11 s (bands at 31 k-points) and 40 s (bands at 20 k-points) on 4 vCPUs.", "PBEsol+U DFPT permittivity and Born charges with their ground state (12 atoms, 180 k-points, 720-point k-mesh for the field's response in a reduced basis, 1,008-point k-mesh for the sum of the electric susceptibility, spin-polarised): 3.4 min on 16 vCPUs (AMD EPYC).", "phono3py and FourPhonon, phonon Boltzmann transport with three-phonon scattering and randomly sampled four-phonon processes, after a fit of force constants to given forces (6 atoms, 2,142 three-phonon q-points): 5.2 min on 16 vCPUs (AMD EPYC).", "Together these used 10 vCPU-hours and 3 s of an H100."]}}